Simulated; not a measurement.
{"formula": "CuGaAl6", "space_group": "P4/mmm", "property": "relaxed structure and formation energy", "method": {"name": "r²SCAN", "program": "dft", "known_error": "On alloys and other crystals with few anions or none in our tests, it missed measured formation enthalpies by 0.05 eV per atom and volumes by 1.5% on average. Its competing phases and elements may have used any of our builds. Put on one zero, their energies agreed within 0.13 meV per atom in nine of ten, but about one magnetic run in fifty ended in another state."}, "notes": ["A learned potential took the relaxation's first steps, and DFT finished it. No distortion of lower symmetry was looked for, except any that an order of spins or orbitals brings, so the crystal may be unstable against one.", "The hull is built from a list of measured and predicted phases of these elements, in the same method. Most of those were relaxed by a learned potential and then loosely by DFT, which in a few left the potential's cell as it was.", "In our tests the cohesive energies of 22 transition metals missed by 0.4 eV per atom on average, and a compound carries its elements' errors in proportion.", "The states at the Fermi level are averaged over about 0.1 eV.", "A label such as Al1 counts that element's sites, in the structure's order.", "The formation energy is relative to fcc Cu, α-Ga and fcc Al.", "Our list of phases has no other structure of this formula, so none was compared."], "values": {"formation_energy_eV_per_atom": 0.007, "energy_above_hull_meV_per_atom": 86, "cohesive_energy_eV_per_atom": 3.53, "band_gap_eV": 0.0, "states_at_fermi_level_per_eV_per_atom": 0.37, "unenhanced_sommerfeld_coefficient_mJ_per_K2_per_mol_of_atoms": 0.88, "density_g_per_cm3": 3.99, "volume_Å3_per_atom": 15.35, "magnetic_order": "none", "dimensions_of_bonding": 3, "is_polar": false, "nearest_neighbours_Å": {"Al–Al": 2.72, "Cu–Al": 2.72, "Ga–Al": 2.79}, "neighbours": {"Cu": "12 Al (8 at 2.72 and 4 at 2.79 Å) [cuboctahedron]", "Ga": "12 Al (4 at 2.79 and 8 at 2.85 Å) [cuboctahedron]", "Al1": "8 Al at 2.72 Å and 4 Cu at 2.79 Å [cuboctahedron]", "Al2": "4 Ga at 2.79 Å and 8 Al at 2.85 Å [cuboctahedron]", "Al3": "2 Cu at 2.72 Å, 8 Al (2 at 2.72, 4 at 2.79 and 2 at 2.85 Å) and 2 Ga at 2.85 Å [cuboctahedron]"}, "shortest_distances_of_other_pairs_Å": {"Cu–Ga": 3.93, "Cu–Cu": 3.95, "Ga–Ga": 3.95}, "lowest_mixture_of_other_formulas": [{"formula": "Al", "share_of_atoms": 0.5}, {"formula": "CuAl2", "space_group": "Fm-3m", "share_of_atoms": 0.375, "formation_energy_eV_per_atom": -0.211, "structure_is_from": "the Materials Project"}, {"formula": "Ga", "share_of_atoms": 0.125}], "energy_above_that_mixture_meV_per_atom": 86}, "structure": {"cell": {"a": 3.953, "c": 7.862}, "sites": [["Cu", "1a", 0, 0, 0], ["Ga", "1b", 0, 0, 0.5], ["Al", "1c", 0.5, 0.5, 0], ["Al", "1d", 0.5, 0.5, 0.5], ["Al", "4i", 0, 0.5, 0.2384]], "relaxed_in": "r²SCAN", "before_relaxation": {"source": "a calculated one from the Alexandria database", "space_group": "P4/mmm", "cell": {"a": 3.99, "c": 7.991}, "sites": [["Cu", "1a", 0, 0, 0], ["Ga", "1b", 0, 0, 0.5], ["Al", "1c", 0.5, 0.5, 0], ["Al", "1d", 0.5, 0.5, 0.5], ["Al", "4i", 0, 0.5, 0.24]]}}, "notes_on_the_results": {"notes": ["No moments survive from a start with parallel spins."]}, "run_times": {"relaxation_and_ground_state": ["The learned potential PET-MAD, first guess at the structure, which DFT may not use (8 atoms): 10 s on 4 vCPUs (AMD EPYC).", "r²SCAN single point, 4 runs (8 atoms): from 4 s (294 k-points, light settings) to 7 s (64 k-points, spin-polarised) on 4 vCPUs (AMD EPYC), summing to 23 s.", "r²SCAN relaxation (8 atoms, 294 k-points, 5 steps): 8 s on 4 vCPUs (AMD EPYC).", "r²SCAN relaxation (8 atoms, 810 k-points, 5 steps): 8 s on 16 vCPUs (AMD EPYC).", "r²SCAN single point with band energies (8 atoms, 384 k-points, bands at 186 k-points): 12 s on 4 vCPUs (AMD EPYC).", "Together these used 5.7 vCPU-minutes."]}}